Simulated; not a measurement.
{"formula": "BaPd2Al", "space_group": "P6_3/mmc", "property": "orbital make-up of the electronic states", "method": {"name": "r²SCAN, with Löwdin's projections of the states", "program": "our DFT code", "known_error": "In our tests on 61 crystals, our DFT code and VASP agreed within 0.05 eV on a centre and 1 point on a share nine times in ten, but another choice of orbitals often changes a share by 10 to 60% of itself, and typically moves a centre by 0.1 eV, or by 0.3 for an early metal's d and 0.7 for a metal's p."}, "notes": ["Our DFT code projects the states on free atoms' orbitals, made orthogonal by Löwdin's method, and our own script averages over energy, so counts and shares are approximate.", "A shell's centre is the mean energy of the middle 80% of its filled states, over all its element's atoms, and its marks are the means around their 10% and 90% points. Its count includes its share of the bonds, so a formally empty shell has one too.", "Energies are from the Fermi level, and states are counted down to −12 eV, or −17 for Ba 5p and Al 3p. A shell may have gaps between its marks, so its centre is a mean and needn't be a level. Weight in a distant band can pull a mark far out, and the centre too.", "Densities of states are of both spins, and are converged to about 5%, except beside narrow peaks and in dips. Those at the Fermi level are averaged over about 0.1 eV, so beside a steep edge they take in its tail.", "The rest of the states lies in shells that aren't named, such as most elements' outer s, or in no orbital, as between the atoms. Most metals' empty p shells aren't projected on, so their neighbours' counts and shares take in part of that weight.", "The empty d shell of Ba is projected on for the shares, and not for the counts.", "The d shell of Ba is wide enough to take in part of the neighbours' states, so its weight at the Fermi level can be too high.", "These states are calculated without spin–orbit coupling, which would split Ba 5p."], "values": {"filled_shells": {"Ba 5p": {"electrons_per_atom": 6.0, "centre_eV": -13.83, "lower_mark_eV": -14.0, "upper_mark_eV": -13.5}, "Pd 4d": {"electrons_per_atom": 9.5, "centre_eV": -3.13, "lower_mark_eV": -4.6, "upper_mark_eV": -1.9}, "Al 3p": {"electrons_per_atom": 2.3, "centre_eV": -2.73, "lower_mark_eV": -5.2, "upper_mark_eV": -0.4}}, "states_at_the_fermi_level_per_eV_per_atom": 0.46, "mean_states_per_eV_per_atom_in_ranges_from_the_fermi_level": {"−1.5 to 0 eV": 0.38, "−0.3 to 0 eV": 0.42, "0 to 0.3 eV": 0.49, "0 to 1.5 eV": 0.6}, "shares_at_the_fermi_level_percent": {"Al 3p": 28, "Ba 5d": 27, "Pd 4d": 18, "the rest": 26}, "states_at_the_fermi_level_per_eV_per_atom_of_its_element": {"Ba 5d": 0.5, "Pd 4d": 0.17, "Al 3p": 0.52}}, "structure": {"cell": {"a": 4.398, "c": 11.388}, "sites": [["Ba", "2c", "1/3", "2/3", 0.25], ["Pd", "4f", "1/3", "2/3", 0.5458], ["Al", "2a", 0, 0, 0]], "relaxed_in": "r²SCAN", "starting_structure": "a calculated one from the Alexandria database"}, "ground_state": {"method": "r²SCAN", "program": "our DFT code", "energy_above_hull_meV_per_atom": 26, "magnetic_order": "none"}, "notes_on_the_results": {"notes": ["Within 1.5 eV of the Fermi level the density of states, per eV and atom and averaged over about 0.1 eV, is highest (0.90) at +1.40 eV. Within 1.5 eV of the Fermi level it is lowest (0.32) at −0.65 eV.", "The remaining notes are on the crystal's structure and ground state.", "The crystal lies 26 meV per atom above another structure of this formula, one from OQMD in space group Pmmn."]}, "run_times": {"this_property": ["Our DFT code, r²SCAN single point with density of states, 2 runs (8 atoms, 243 k-points, 1,734-point k-mesh for the density of states): 67 s each on 4 vCPUs (Intel Xeon).", "Of these, the runs added for the analysis of the shells (methods run: r²SCAN) used 4.5 vCPU-minutes.", "Of these, the runs added for the analysis of the Fermi level (methods run: r²SCAN) used 4.5 vCPU-minutes.", "A calculation may also rest on runs that weren't added for it."]}}